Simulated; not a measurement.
{"formula": "TiSi2O6", "space_group": "C2/c", "property": "band gap under pressure", "method": {"name": "r²SCAN, from cells of slightly less and more volume with the shape and atoms relaxed, at 0 K", "program": "dft", "known_error": "In our tests of r²SCAN on nine mostly stiff crystals without moments, the gap's dE/d ln V was on average 1.0 eV from the measured one and its dE/dP 7 meV per GPa, though a soft crystal's error per GPa can be many times that."}, "notes": ["The remaining notes are on the crystal's structure and ground state.", "In a wide-gap oxide of Ti, V, Nb, Ta, Mo or W, the gap in r²SCAN is typically 0 to 15% below the measured edge of absorption, by our tests."], "caution": "Some of these results are doubtful; see the notes after them.", "values": {"gap_slope_with_pressure_meV_per_GPa": null, "gap_slope_with_log_volume_eV": null, "least_direct_gap_slope_with_log_volume_eV": -1.95, "hydrostatic_bulk_modulus_GPa": 114}, "structure": {"cell": {"a": 9.615, "b": 8.729, "c": 5.312, "beta": 109.93}, "sites": [["Ti", "4e", 0, 0.1083, 0.25], ["Si", "8f", 0.2017, 0.4164, 0.2499], ["O", "8f", 0.1166, 0.0697, 0.6332], ["O", "8f", 0.1397, 0.2422, 0.2226], ["O", "8f", 0.1419, 0.4931, 0.9574]], "relaxed_in": "r²SCAN", "starting_structure": "a calculated one from the Materials Project"}, "ground_state": {"method": "r²SCAN", "program": "dft", "energy_above_hull_meV_per_atom": 24, "band_gap_eV": 3.88, "magnetic_order": "none"}, "notes_on_the_results": {"notes": ["With 2% less and more volume (steps of 0.02 in ln V), and the shape and atoms relaxed, the pressure changes by +2.38 and −2.18 GPa, which is a bulk modulus of 114 GPa. Each 1% of volume changes a by 0.37%, b by 0.32% and c by 0.31%, and the angles too.", "The r²SCAN gap changes by +18 meV when squeezed and by −43 meV when stretched. Those make no single slope, as the top of the valence bands moves to another k-point when squeezed. The squeezed side alone gives a dE/d ln V of −0.90 eV and the stretched side −2.15, and neither counts as a result.", "The least direct gap changes by +40 meV when squeezed and by −38 meV when stretched, so its dE/d ln V is −1.95 eV and its dE/dP is 17.1 meV per GPa."]}, "run_times": {"this_property": ["r²SCAN relaxation in a fixed cell, 9 runs (18 atoms, 175 k-points): from 13 s (4 steps) to 20 s (5 steps) on 16 vCPUs (AMD EPYC), summing to 2.4 min.", "r²SCAN single point with band energies, 2 runs (18 atoms, 48 k-points): 11 s (bands at 37 k-points) and 12 s (bands at 36 k-points) on 4 vCPUs (AMD EPYC).", "r²SCAN single point with band energies (18 atoms, 48 k-points, bands at 59 k-points): 6 s on 16 vCPUs (AMD EPYC).", "Together these used 41 vCPU-minutes."]}}